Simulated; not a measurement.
{"property": "hyperfine couplings of a paramagnetic defect, as ESR and ENDOR would see them", "host": "monoclinic HfO₂", "formula": "HfO2", "defect": "Cr on a site of Hf", "symbol": "Cr_Hf", "charge": 2, "spin_S": "1", "method": "Every coupling is calculated by DFT, and not measured, in the plane-wave PAW program VASP 6.6.1 (a patched build), with the tensors as in Szász, Hornos, Marsman and Gali (Phys. Rev. B 88, 075202). Each is under its method's name: the screened hybrid HSE06; DD-PBE0, an unscreened hybrid with a share of 1/ε∞ = 0.22 of exact exchange (with ε∞ from r²SCAN in our DFT code); the meta-GGA r²SCAN; or the GGA PBEsol. With less exact exchange a trapped carrier tends to spread further. The cell has 144 sites, on r²SCAN's lattice from our DFT code, with the Γ point alone, a cutoff of 400 eV and the PAW files Cr_pv, Hf_sv and O. The starting structure and the spin came from an earlier search over sites, shapes and spins, in r²SCAN and HSE06 in our DFT code. HSE06 relaxed it at that spin, aiming at forces under 0.05 eV/Å. Each method was then made self-consistent at that one structure and spin, from HSE06's orbitals. The contact term includes VASP's perturbative term for the core's polarisation at Cr and O, which VASP finds with a GGA's potential in every method. It leaves out the frozen core's polarisation at Hf. No quadrupole coupling is given for Hf, as the field gradient there depends too much on the PAW file or on spin–orbit coupling. No zero-field splitting is given, since this method can't give one for spins on heavier atoms or on separate anions. The calculation is scalar-relativistic, with no spin–orbit coupling, and so has no g shift and no orbital term. It has no vibrations either. Nuclear spins, moments and abundances are from EasySpin's table, after Stone (IAEA INDC(NDS)-0658 and 0650).", "lab_check": "For transition-metal guests' own nuclei, the method missed its check against 28 measured couplings: HSE06's median error in a coupling's size was 39%, with 8 within 30%. DD-PBE0's was 39%, r²SCAN's 51% and PBEsol's 48%. Even the 16 d³ and d⁵ ions of V to Fe, which have little orbital moment, were all too small in size in HSE06, by 30 to 57%. The 5 d⁷ and d⁸ ions of Co, Ni and Cu, whose orbital term is left out, were all too large, by 15 to 216%. For nuclei other than transition-metal guests' own, the method passed its check against 73 measured couplings of 45 centres: HSE06's median error in a coupling's size was 7%, with 65 within 30%. DD-PBE0's was 7%, r²SCAN's 10% and PBEsol's 19%. HSE06's median error in 16 measured quadrupole couplings' sizes was 8%, and 58 of 71 centres had the point group of their source's model. Signs weren't checked, and many of the measured values were read from abstracts or from others' tables. Another 8 measured centres have no finished calculation.", "known_error": "In tests in HSE06 on a few centres, the largest coupling of the atom with the most spin changed by up to 7% in a cell twice as large (5 centres, in SiC, AlN, Si₃N₄ and HfO₂), by up to 3% with a higher cutoff and finer grids (9 centres), and by under 1% when relaxed further (10). In the first two of those tests, weaker couplings changed by up to 11% and 6%. All of those were at the Γ point. For five more centres in smaller cells of InGaZnO₄, In₂O₃ and ZnO, three of them at a mean-value point, the higher cutoff and finer grids changed none by over 4%. In narrower gaps the spin reaches further, and the errors are larger: for Se⁺ in Si, in PBEsol, 512 sites on a mesh changed the nearest Si's coupling by about 20%, and a weaker one by over a factor of two. Each PAW file was tested on a few small radicals or free ions, against all-electron X2C in PySCF in the same functional, with the coupling's operator by our own code. Each isotope below has VASP's error in a for the worst test with s-like spin, and for the worst with pure p or d spin, whose a comes from polarisation alone, where there was such a test. Those errors are percentages of the all-electron HSE06 value, and a positive one lies on the side away from zero. With p or d spin, much of r²SCAN's and PBEsol's difference from HSE06 in a is this error in the core's treatment, so b and the atoms' spins compare the functionals more fairly. The field gradients weren't tested in that way. Quadrupole couplings of B, Zn, Ga, Ge and In may be somewhat off. Searching 47 defects again, with three times the random moves, found a state that was over 0.1 eV lower at 5 of their 154 stable charges (3%), all in oxides.", "definitions": "Couplings are for H = S·A·I, with the state's whole spin S, and include the sign of the isotope's magnetic moment. The isotropic part a is the contact term. The axial part b is half of the dipolar principal value of largest size, so an axial tensor has a + 2b along its axis and a − b across it. At g = 2, 28.0 MHz splits a line by 1 mT. Vzz is the electric field gradient's principal value of largest size, and η is |Vxx − Vyy|/|Vzz|. In the methods other than HSE06, b and Vzz are from the principal values whose axes lie nearest to HSE06's. An atom's spin is the net spin, in electrons, of all the space that is nearer to it than to any other atom, so a vacancy's is shared among its neighbours. The parts by angular momentum are those within its PAW sphere, which misses much of a diffuse orbital and can take in some of a neighbour's. Places are in Å from the defect's middle. They and the axes are in the Cartesian frame of the primitive cell below. A small v is a vacancy.", "notes": ["The search met a lower state, at this charge or another, in which the host had rearranged further or another defect had formed. That state wasn't taken as a start.", "Another state, with S = 0, was relaxed too, and in HSE06 lies 0.14 eV above this one.", "In PBEsol a level is partly filled, or a filled one lies above an empty one, so there the state isn't a gapped ground state at this spin.", "For Cr in r²SCAN we replaced the core term by that atom's d spin times the ratio of the two in the other methods. ", "Spin lies in the d shell of Cr. Except in high-spin d⁵ and octahedral d³, the missing orbital term can change its couplings by up to a factor of three, or even their sign."], "structure_in_HSE06": {"in_words": "One Cr lies 0.35 Å from a 7-fold site of Hf, with 6 O at 1.65 to 2.18 Å. Of the host's other atoms, these have drawn apart: Hf–O from 2.05 to 2.81 Å.", "atoms_as_element_x_y_z_spin": ["Cr 0.00 0.00 0.00 1.17", "O 0.54 1.19 -1.01 -0.11", "O 1.43 -1.02 0.07 0.02", "O 0.56 0.67 1.57 -0.01", "O -1.16 -1.39 0.90 -0.02", "O -1.65 1.16 0.61 0.01", "O -0.84 -1.17 -1.64 0.04", "O -1.55 1.32 -2.15 0.78"]}, "spin_on_all_atoms_by_element": {"HSE06": {"Cr": 1.17, "Hf": -0.01, "O": 0.84}, "DD-PBE0": {"Cr": 1.15, "Hf": -0.01, "O": 0.86}, "r²SCAN": {"Cr": 1.12, "Hf": -0.01, "O": 0.89}, "PBEsol": {"Cr": 1.02, "Hf": 0.0, "O": 0.98}}, "isotopes": {"⁵³Cr": {"I": "3/2", "γ/2π_MHz/T": -2.411, "Q_barn": -0.15, "natural_abundance_percent": 9.501, "tests_on_radicals": {"with pure d spin": {"all_electron_a_in_HSE06_MHz": 62.9, "VASP's_error_percent": {"HSE06": 1, "r²SCAN": 27, "PBEsol": 7}}}}, "¹⁷O": {"I": "5/2", "γ/2π_MHz/T": -5.774, "Q_barn": -0.0256, "natural_abundance_percent": 0.038, "tests_on_radicals": {"with s-like spin": {"all_electron_a_in_HSE06_MHz": -275, "VASP's_error_percent": {"HSE06": 3, "r²SCAN": 15, "PBEsol": 6}}, "with pure p spin": {"all_electron_a_in_HSE06_MHz": -58.8, "VASP's_error_percent": {"HSE06": 5, "r²SCAN": 69, "PBEsol": 19}}, "VASP's_error_in_b_in_HSE06_percent": 2}}, "¹⁷⁷Hf": {"I": "7/2", "γ/2π_MHz/T": 1.728, "Q_barn": 3.37, "natural_abundance_percent": 18.6, "tests_on_radicals": {"with pure d spin": "none", "with s-like spin": {"all_electron_a_in_HSE06_MHz": 511, "VASP's_error_percent": {"HSE06": 10, "r²SCAN": 10, "PBEsol": 12}}, "VASP's_error_in_b_in_HSE06_percent": -7}}}, "about_the_shells": "No symmetry was imposed on the runs. The approximate point group has those of the crystal's operations that keep the nearby atoms within 0.07 Å (0.2 Å in a flexible network, if its bonds match), and the main spins and their couplings within 15%, in HSE06 or on a mesh if one was run. Spins and tensors are averaged over it, since the supercell and its k-point often have less symmetry than the defect. Where they split like nuclei by more than that, the group found is too low. A shell is the nuclei of one element that lie about as far from the defect's middle and whose principal values match within about 5% of the largest, by symmetry or by chance. Its values are their mean, and its place, neighbours and axis are those of one of them. Only the defect's own atoms, those with the most spin and the most strongly coupled are given, and none that lies nearly as close to the defect's image in the next cell. The values are for one frozen structure, whose spin can be gathered on fewer atoms than ESR finds. A real centre that hops or tunnels between like distortions shows their average, and one on another of the host's sites may differ.", "approximate_point_group": "C1", "shells": [{"nucleus": "⁵³Cr", "count": 1, "role": "the defect's own and the one with the most spin in HSE06", "place_Å": "0.00 0.00 0.00", "neighbours": "6 O at 1.65 to 2.18 Å", "spin_on_each_atom": {"HSE06": 1.173, "DD-PBE0": 1.149, "r²SCAN": 1.121, "PBEsol": 1.024}, "spin_in_its_sphere_in_HSE06": {"s": 0.008, "p": 0.013, "d": 1.158}, "isotropic_a_MHz": {"HSE06": 15.1, "DD-PBE0": 15.0, "r²SCAN": 11.9, "PBEsol": 14.1}, "core's_part_of_a_in_HSE06_MHz": 33.0, "axial_b_MHz": {"HSE06": 13.5, "DD-PBE0": 13.4, "r²SCAN": 12.5, "PBEsol": 12.8}, "principal_values_in_HSE06_MHz": [42.0, 3.71, -0.41], "axis_of_b_in_HSE06": "0.36 0.69 -0.63", "quadrupole_coupling_eQVzz/h_MHz": {"HSE06": 13.5, "DD-PBE0": 13.3, "r²SCAN": 11.9, "PBEsol": 11.3}, "η_in_HSE06": 0.93}, {"nucleus": "¹⁷O", "count": 1, "place_Å": "-1.55 1.32 -2.15", "from_the_nearest_atom_with_the_most_spin_Å": 2.96, "neighbours": "3 Hf at 2.15 to 2.20 Å and 1 O at 2.38 Å", "spin_on_each_atom": {"HSE06": 0.784, "DD-PBE0": 0.768, "r²SCAN": 0.7, "PBEsol": 0.553}, "spin_in_its_sphere_in_HSE06": {"s": 0.012, "p": 0.65}, "isotropic_a_MHz": {"HSE06": -25.8, "DD-PBE0": -24.2, "r²SCAN": -45.7, "PBEsol": -12.7}, "core's_part_of_a_in_HSE06_MHz": 51.9, "axial_b_MHz": {"HSE06": -61.1, "DD-PBE0": -60.0, "r²SCAN": -55.3, "PBEsol": -42.8}, "principal_values_in_HSE06_MHz": [-148, 35.4, 35.1], "axis_of_b_in_HSE06": "0.58 -0.50 0.65", "quadrupole_coupling_eQVzz/h_MHz": {"HSE06": -12.7, "DD-PBE0": -12.5, "r²SCAN": -11.0, "PBEsol": -7.77}, "η_in_HSE06": 0.04}, {"nucleus": "¹⁷O", "count": 1, "place_Å": "-3.10 3.32 -2.61", "from_the_nearest_atom_with_the_most_spin_Å": 5.23, "neighbours": "3 Hf at 2.05 to 2.14 Å", "spin_on_each_atom": {"HSE06": 0.089, "DD-PBE0": 0.095, "r²SCAN": 0.111, "PBEsol": 0.133}, "spin_in_its_sphere_in_HSE06": {"s": 0.002, "p": 0.079}, "isotropic_a_MHz": {"HSE06": -7.03, "DD-PBE0": -6.72, "r²SCAN": -9.34, "PBEsol": -4.83}, "core's_part_of_a_in_HSE06_MHz": 6.43, "axial_b_MHz": {"HSE06": -7.69, "DD-PBE0": -8.09, "r²SCAN": -9.24, "PBEsol": -10.3}, "principal_values_in_HSE06_MHz": [-22.4, 0.76, 0.56], "axis_of_b_in_HSE06": "-0.65 0.76 0.02", "quadrupole_coupling_eQVzz/h_MHz": {"HSE06": -0.77, "DD-PBE0": -0.86, "r²SCAN": -1.14, "PBEsol": -1.51}, "η_in_HSE06": 0.81}, {"nucleus": "¹⁷⁷Hf", "count": 1, "place_Å": "2.36 -0.37 1.94", "from_the_nearest_atom_with_the_most_spin_Å": 3.08, "neighbours": "7 O at 2.03 to 2.24 Å", "spin_on_each_atom": {"HSE06": 0.005, "DD-PBE0": 0.006, "r²SCAN": 0.006, "PBEsol": 0.008}, "spin_in_its_sphere_in_HSE06": {"s": 0.001, "p": 0.001, "d": 0.003}, "isotropic_a_MHz": {"HSE06": 18.3, "DD-PBE0": 18.7, "r²SCAN": 19.2, "PBEsol": 22.1}, "axial_b_MHz": {"HSE06": 1.08, "DD-PBE0": 1.11, "r²SCAN": 1.06, "PBEsol": 1.36}, "principal_values_in_HSE06_MHz": [20.5, 17.5, 17.0], "axis_of_b_in_HSE06": "0.75 -0.10 0.65"}, {"nucleus": "¹⁷O", "count": 1, "place_Å": "0.54 1.19 -1.01", "from_the_nearest_atom_with_the_most_spin_Å": 1.65, "neighbours": "1 Cr at 1.65 Å and 2 Hf at 2.30 to 2.81 Å", "spin_on_each_atom": {"HSE06": -0.107, "DD-PBE0": -0.094, "r²SCAN": -0.076, "PBEsol": -0.033}, "spin_in_its_sphere_in_HSE06": {"s": -0.001, "p": -0.096}, "isotropic_a_MHz": {"HSE06": 0.19, "DD-PBE0": -0.48, "r²SCAN": 0.45, "PBEsol": -1.48}, "core's_part_of_a_in_HSE06_MHz": -7.96, "axial_b_MHz": {"HSE06": 6.72, "DD-PBE0": 6.34, "r²SCAN": 5.6, "PBEsol": 4.13}, "principal_values_in_HSE06_MHz": [13.6, -11.9, -1.15], "axis_of_b_in_HSE06": "-0.29 0.71 0.64", "quadrupole_coupling_eQVzz/h_MHz": {"HSE06": -1.48, "DD-PBE0": -1.46, "r²SCAN": -1.4, "PBEsol": -1.28}, "η_in_HSE06": 0.52}, {"nucleus": "¹⁷O", "count": 1, "place_Å": "-0.84 -1.17 -1.64", "from_the_nearest_atom_with_the_most_spin_Å": 2.18, "neighbours": "3 Hf at 2.17 to 2.41 Å and 1 Cr at 2.18 Å", "spin_on_each_atom": {"HSE06": 0.044, "DD-PBE0": 0.047, "r²SCAN": 0.06, "PBEsol": 0.071}, "spin_in_its_sphere_in_HSE06": {"s": 0.001, "p": 0.035}, "isotropic_a_MHz": {"HSE06": -3.7, "DD-PBE0": -3.61, "r²SCAN": -5.88, "PBEsol": -2.41}, "core's_part_of_a_in_HSE06_MHz": 2.88, "axial_b_MHz": {"HSE06": -4.58, "DD-PBE0": -4.72, "r²SCAN": -5.14, "PBEsol": -5.49}, "principal_values_in_HSE06_MHz": [-12.9, 2.81, -1.04], "axis_of_b_in_HSE06": "-0.40 0.90 -0.16", "quadrupole_coupling_eQVzz/h_MHz": {"HSE06": -2.44, "DD-PBE0": -2.4, "r²SCAN": -2.17, "PBEsol": -1.9}, "η_in_HSE06": 0.68}, {"nucleus": "¹⁷O", "count": 1, "place_Å": "1.43 -1.02 0.07", "from_the_nearest_atom_with_the_most_spin_Å": 1.76, "neighbours": "1 Cr at 1.76 Å and 2 Hf at 2.16 to 2.19 Å", "spin_on_each_atom": {"HSE06": 0.021, "DD-PBE0": 0.026, "r²SCAN": 0.035, "PBEsol": 0.058}, "spin_in_its_sphere_in_HSE06": {"p": 0.009}, "isotropic_a_MHz": {"HSE06": 1.23, "DD-PBE0": 1.04, "r²SCAN": -0.92, "PBEsol": 1.12}, "core's_part_of_a_in_HSE06_MHz": 1.13, "axial_b_MHz": {"HSE06": -6.55, "DD-PBE0": -6.5, "r²SCAN": -6.22, "PBEsol": -6.16}, "principal_values_in_HSE06_MHz": [-11.9, 10.3, 5.23], "axis_of_b_in_HSE06": "0.24 0.66 0.71", "quadrupole_coupling_eQVzz/h_MHz": {"HSE06": -3.46, "DD-PBE0": -3.37, "r²SCAN": -3.01, "PBEsol": -2.6}, "η_in_HSE06": 0.64}, {"nucleus": "¹⁷⁷Hf", "count": 1, "place_Å": "-1.97 -0.38 -3.38", "from_the_nearest_atom_with_the_most_spin_Å": 3.93, "neighbours": "7 O at 2.01 to 2.29 Å", "spin_on_each_atom": {"HSE06": -0.011, "DD-PBE0": -0.011, "r²SCAN": -0.011, "PBEsol": -0.008}, "spin_in_its_sphere_in_HSE06": {"p": -0.001, "d": -0.011}, "isotropic_a_MHz": {"HSE06": -9.02, "DD-PBE0": -8.81, "r²SCAN": -8.89, "PBEsol": -6.8}, "axial_b_MHz": {"HSE06": 0.29, "DD-PBE0": 0.28, "r²SCAN": 0.24, "PBEsol": 0.05}, "principal_values_in_HSE06_MHz": [-9.6, -9.02, -8.43]}], "agreement_between_methods": {"about": "Each is against HSE06. The overlap is 1 − Σ|s − s′|/Σ(|s| + |s′|) over all atoms, and is 1 where their spins are the same. The counts and the mean are over the shells above that have a principal value of 5 MHz or more in HSE06, and the mean is of the changes' sizes, in the principal value whose axis lies nearest to that of HSE06's largest. DD-PBE0 has nearly HSE06's share of exact exchange in this host, so their agreement is little test.", "DD-PBE0": {"overlap_of_the_atoms'_spins": 0.98, "shells_with_the_same_sign_of_a": "7 of 8", "same_strongest_shell": true, "mean_change_in_the_largest_principal_value_percent": 3}, "r²SCAN": {"overlap_of_the_atoms'_spins": 0.94, "shells_with_the_same_sign_of_a": "7 of 8", "same_strongest_shell": true, "mean_change_in_the_largest_principal_value_percent": 13}, "PBEsol": {"overlap_of_the_atoms'_spins": 0.83, "shells_with_the_same_sign_of_a": "7 of 8", "same_strongest_shell": true, "mean_change_in_the_largest_principal_value_percent": 20}}, "host_crystal": {"space_group": "P2_1/c", "primitive_cell_Å": ["5.1136 0.0000 -0.0068", "0.0000 5.1816 0.0000", "-0.8647 0.0000 5.2237"], "supercell_matrix": [[-1, 2, -1], [1, 2, 1], [2, -1, -1]], "nearest_image_Å": 12.4}, "run_times": ["a rough start in PBEsol or PBEsol+U, an HSE06 relaxation, and the couplings in HSE06 and then in the three other methods, in VASP (144 atoms): 15,548 s on 16 vCPUs (AMD EPYC).", "a rough start in PBEsol or PBEsol+U and an HSE06 relaxation of the other state, in VASP (144 atoms): 9,181 s on 16 vCPUs (Intel Xeon)."]}